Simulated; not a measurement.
{"subject": "A step of wet etching: the Si–Si bond of Si(OH)F₂–SiH₃, attacked in water by F⁻, with 3 further water molecules", "context": "The cluster is a free molecule that stands for one site of silicon, with no lattice to hold it. The etchant is met in ammonium fluoride and buffered HF. Clusters and etchants are crossed systematically, so this needn't be a workable etch, and one step's rate isn't a film's etch rate.", "cluster_smiles": "O[Si:1](F)(F)[SiH3:2]", "etchant_smiles": "[F-:3]", "numbered_atoms": "1 is the centre, 2 leaves it, and 3 or an atom like it attacks. Protons on N, O, S and halogens are free to move, so the names are of the starting forms.", "total_charge": -1, "method": {"search": "A learned potential (OrbMol-v2), with a correction for the solvent that we fitted to DFT, searched at random for the complexes, intermediates and saddles, with protons passing directly or by way of the other molecules. It kept only paths on which the named etchant breaks the named bond, though a water may bind the centre too, and which leave the cluster's other bonds whole. So an attack by another of the molecules, on another bond or on a capping group may be faster. Most of that search ran on a quicker network that we taught to copy the potential, which then refined the lowest. All structures are closed shells, so no path by way of radicals, or of the solid's own electrons and holes, was searched.", "structures_and_vibrations": "B3LYP-D4 in PySCF, in a C-PCM continuum of water with SMD's radii (but at least 2 Å for metals), then converged the lowest candidates, followed each saddle downhill to both its ends by relaxations in short steps, and gave the vibrations, by differences of its forces. Its basis is def2-SVP on H to F, and def2-TZVP on heavier atoms without the main groups' f functions, with diffuse functions on N, chalcogens and halogens. Every structure, vibration and energy here is from DFT or beyond. ", "energies": "Final energies are single points by PySCF, in the def2-TZVPD basis with density fitting, in SMD's continuum of water at 25 °C, with SMD18's radii for Br and I and at least 2 Å for each metal. Elements past Kr have def2's scalar-relativistic core potentials, and there is no other relativity, no spin–orbit coupling and no counterpoise correction. The second continuum is C-PCM, with 1.2 times the van der Waals radii (1.32 Å for H, and at least 2.4 Å for metals) and no surface tensions. The values in a vacuum are on the same structures. There most ions with two or more negative charges don't bind their last electrons, which only the basis holds in. CCSD(T) is a composite estimate of its basis limit in a vacuum, with ωB97M-V's solvation energy added: Hartree–Fock in quadruple zeta, MP2's correlation extrapolated from triple and quadruple zeta (both by PySCF), and Psi4's DLPNO-CCSD(T) less its local MP2 in triple zeta, with its normal cut-offs, but for a tight one on pairs and looser ones on triples. The bases are jun-cc-pV(n+d)Z for H, B to F and Al to Cl, cc-pwCVnZ for the d block, and aug-cc-pwCVnZ less its highest diffuse shell for the heavier p block, with core potentials from Cu on. The d block's outer cores and the heavier p block's d shells are correlated, and other cores are frozen. On 14 small reactions of ours, the local approximation was 0.014 eV (0.6% of their mean size) from canonical CCSD(T) on average, and at most 0.04 eV (3%), and bound every complex a little too weakly.", "charges_and_bond_orders": "Charges, Wiberg's bond orders (both in intrinsic atomic orbitals) and frontier levels are ωB97M-V's in SMD. Atoms are numbered by their lines in that point's own structure, and angles are in degrees.", "free_energies": "A free energy adds to each method's energy the zero-point and thermal terms of a rigid rotor and harmonic oscillator, with Grimme's free-rotor entropy for soft modes, at 1 mol/L. Each state is the lowest arrangement that was found for it, with no symmetry number or entropy of conformers, so values are for one bond. Changes of conformer and of hydrogen bonds, the moves of protons away from an intermediate's centre or within the reactants' and products' complexes, and a metal's uptake of water are all taken to be fast.", "barriers_and_rates": "The barrier is the largest rise in free energy along the path, from the separate reactants, their complex, or any intermediate that is reached before that rise's top. B3LYP-D4, with estimated thermal terms, judges which minima off the path are so reached. But where such a minimum seemed deep enough to raise the barrier, and its way in lay within about 30 kJ/mol of that top, ωB97M-V at 25 °C settles it for all methods. Every method's barrier is along the path that is lowest by ωB97M-V, which needn't be its own lowest. Rates are Eyring's, with no tunnelling or recrossing. The continuum is that of pure water at 25 °C at every temperature, which is a rough stand-in for a hot or concentrated bath, and its own entropy is counted in the energy. Bringing molecules together costs a gas's entropy here, so a barrier from the separate reactants probably grows too fast with temperature, by roughly 15 kJ/mol in 100 K, and these rates give no reliable activation energy."}, "known_errors": "These calculations missed their check against measurements, in every method. On 31 measured rates of molecules in water, ωB97M-V's barriers are 13 kJ/mol (17%) off on average, which is over a hundredfold in rate. It orders 49 of 53 clearly different pairs of molecules' rates rightly, but its differences are about as far off as the measured ones are large. Against 19 etch rates of Si, Ge and their compounds, each taken as one site's barrier, it's 27 kJ/mol (30%) off, and orders only 16 of 21 clear pairs rightly, so it doesn't predict selectivities. Its 22 activation energies are 30 kJ/mol (51%) too low on average. No molecule tested an oxidation, fluoride's attack on Si, or any bond of Si or Ge but Si–O, and nothing tested HfO₂, ZrO₂, a low-k film or any III–V compound but AlN. For Si–Si and Si–H bonds, ωB97M-V's barriers are 4 kJ/mol (5%) off on average against five etch rates of silicon, in baths with no oxidant. In our own tests, three new searches in place of the one, with an earlier and less thorough way of following them up, moved 102 barriers by 4 kJ/mol (6%) on average, 13 of them by over 10, and by at most 26. Converging and vibrating the structures again in a triple-zeta basis on every atom moved 21 smaller cases' barriers by 1.2 kJ/mol (1.4%) on average, and by at most 4. The forces leave out the grid's response. Adding it, on a finer grid, moved 34 structures' free energies by 0.3 kJ/mol on average (0.4% of a typical barrier), and by at most 3.", "separate_reactants": {"about": "The zero of every level is the cluster alone at 1 mol/L, and the etchant together with its waters at 1 mol/L, each in the continuum.", "cluster": {"centre": "Si2", "centre's_charge": 1.64, "centre's_neighbours": [{"atoms": "Si2–Si5", "group": "SiH₃, which leaves", "length_ang": 2.332, "bond_order": 0.93, "charge": 0.35}, {"atoms": "Si2–O1", "group": "OH", "length_ang": 1.621, "bond_order": 0.82, "charge": -0.9, "hydrogen_bonds_accepted": 0, "angle_from_the_leaving_atom": 111}, {"atoms": "Si2–F3", "group": "F", "length_ang": 1.616, "bond_order": 0.62, "charge": -0.59, "hydrogen_bonds_accepted": 0, "angle_from_the_leaving_atom": 112}, {"atoms": "Si2–F4", "group": "F", "length_ang": 1.616, "bond_order": 0.62, "charge": -0.59, "hydrogen_bonds_accepted": 0, "angle_from_the_leaving_atom": 112}], "highest_filled_eV": -11.064, "lowest_empty_eV": 0.786}, "etchant_with_its_waters": {"molecules": "F⁻ + 3 H₂O", "highest_filled_eV": -11.043, "imaginary_modes_counted_as_real_per_cm": ["44i"]}}, "mechanism": "associative: the centre takes a new group, and the bond breaks afterwards", "lowest_path_found": [{"point": "the reactants' complex", "molecules": "Si₂H₄OF₂ + F⁻ + 3 H₂O", "free_energy_at_25_C_kJ_per_mol": {"ωB97M-V": 13.5, "PBE0-D3(BJ)": 9.6, "r²SCAN-D4": 5.9, "LC-ωPBE-D3(BJ)": 15.7, "CCSD(T)": 14.5, "ωB97M-V in C-PCM": 10.1}, "energy_without_thermal_terms_by_ωB97M-V_kJ_per_mol": -44.4, "centre": "Si2", "centre's_charge": 1.62, "centre's_neighbours": [{"atoms": "Si2–Si5", "group": "SiH₃, which leaves", "length_ang": 2.332, "bond_order": 0.93, "charge": 0.34}, {"atoms": "Si2–O1", "group": "OH", "length_ang": 1.602, "bond_order": 0.87, "charge": -0.94, "hydrogen_bonds_accepted": 1, "angle_from_the_leaving_atom": 113}, {"atoms": "Si2–F3", "group": "F", "length_ang": 1.622, "bond_order": 0.61, "charge": -0.59, "hydrogen_bonds_accepted": 0, "angle_from_the_leaving_atom": 110}, {"atoms": "Si2–F4", "group": "F", "length_ang": 1.622, "bond_order": 0.61, "charge": -0.59, "hydrogen_bonds_accepted": 0, "angle_from_the_leaving_atom": 110}], "imaginary_modes_counted_as_real_per_cm": ["4i"]}, {"point": "saddle 1", "what": "Between the two ends of its descents, Si2–F6 forms.", "unstable_mode_per_cm": "123i", "that_mode_mostly_changes": ["Si2–F6"], "free_energy_at_25_C_kJ_per_mol": {"ωB97M-V": 11.9, "PBE0-D3(BJ)": 18.4, "r²SCAN-D4": 8.3, "LC-ωPBE-D3(BJ)": 19.8, "CCSD(T)": 17.5, "ωB97M-V in C-PCM": 11.8}, "energy_without_thermal_terms_by_ωB97M-V_kJ_per_mol": -54.3, "note": "By ωB97M-V, with the thermal terms, it lies under a neighbouring minimum, and so is no barrier from that side.", "centre": "Si2", "centre's_charge": 1.62, "centre's_neighbours": [{"atoms": "Si2–Si5", "group": "SiH₃, which leaves", "length_ang": 2.327, "bond_order": 0.91, "charge": 0.32}, {"atoms": "Si2–O1", "group": "OH", "length_ang": 1.631, "bond_order": 0.79, "charge": -0.92, "hydrogen_bonds_accepted": 0, "angle_from_the_leaving_atom": 123}, {"atoms": "Si2–F3", "group": "F", "length_ang": 1.625, "bond_order": 0.61, "charge": -0.59, "hydrogen_bonds_accepted": 0, "angle_from_the_leaving_atom": 116}, {"atoms": "Si2–F4", "group": "F", "length_ang": 1.649, "bond_order": 0.56, "charge": -0.62, "hydrogen_bonds_accepted": 0, "angle_from_the_leaving_atom": 104}, {"atoms": "Si2–F6", "group": "F", "length_ang": 2.331, "bond_order": 0.16, "charge": -0.64, "hydrogen_bonds_accepted": 3, "angle_from_the_leaving_atom": 74}]}, {"point": "intermediate 1", "what": "an adduct", "molecules": "Si₂H₄OF₃⁻ + 3 H₂O", "free_energy_at_25_C_kJ_per_mol": {"ωB97M-V": -10.5, "PBE0-D3(BJ)": -5.3, "r²SCAN-D4": -12.0, "LC-ωPBE-D3(BJ)": -3.7, "CCSD(T)": -5.3, "ωB97M-V in C-PCM": -14.1}, "energy_without_thermal_terms_by_ωB97M-V_kJ_per_mol": -86.5, "centre": "Si2", "centre's_charge": 1.65, "centre's_neighbours": [{"atoms": "Si2–Si5", "group": "SiH₃, which leaves", "length_ang": 2.348, "bond_order": 0.88, "charge": 0.25}, {"atoms": "Si2–O1", "group": "OH", "length_ang": 1.684, "bond_order": 0.69, "charge": -0.88, "hydrogen_bonds_accepted": 1, "angle_from_the_leaving_atom": 125}, {"atoms": "Si2–F3", "group": "F", "length_ang": 1.649, "bond_order": 0.59, "charge": -0.61, "hydrogen_bonds_accepted": 0, "angle_from_the_leaving_atom": 120}, {"atoms": "Si2–F4", "group": "F", "length_ang": 1.755, "bond_order": 0.45, "charge": -0.64, "hydrogen_bonds_accepted": 1, "angle_from_the_leaving_atom": 92}, {"atoms": "Si2–F6", "group": "F", "length_ang": 1.717, "bond_order": 0.48, "charge": -0.66, "hydrogen_bonds_accepted": 0, "angle_from_the_leaving_atom": 89}]}, {"point": "saddle 2", "what": "Between the two ends of its descents, Si2–Si5 breaks.", "unstable_mode_per_cm": "130i", "that_mode_mostly_changes": ["Si2–Si5"], "free_energy_at_25_C_kJ_per_mol": {"ωB97M-V": 61.2, "PBE0-D3(BJ)": 65.7, "r²SCAN-D4": 55.6, "LC-ωPBE-D3(BJ)": 87.3, "CCSD(T)": 69.9, "ωB97M-V in C-PCM": 52.4}, "energy_without_thermal_terms_by_ωB97M-V_kJ_per_mol": -6.1, "centre": "Si2", "centre's_charge": 2.04, "centre's_neighbours": [{"atoms": "Si2–Si5", "group": "SiH₃, which leaves", "length_ang": 3.31, "bond_order": 0.17, "charge": -0.28}, {"atoms": "Si2–O1", "group": "OH", "length_ang": 1.588, "bond_order": 0.86, "charge": -0.93, "hydrogen_bonds_accepted": 0, "angle_from_the_leaving_atom": 86}, {"atoms": "Si2–F3", "group": "F", "length_ang": 1.616, "bond_order": 0.61, "charge": -0.6, "hydrogen_bonds_accepted": 0, "angle_from_the_leaving_atom": 169}, {"atoms": "Si2–F4", "group": "F", "length_ang": 1.598, "bond_order": 0.63, "charge": -0.57, "hydrogen_bonds_accepted": 0, "angle_from_the_leaving_atom": 81}, {"atoms": "Si2–F6", "group": "F", "length_ang": 1.599, "bond_order": 0.63, "charge": -0.57, "hydrogen_bonds_accepted": 0, "angle_from_the_leaving_atom": 69}]}, {"point": "intermediate 2", "what": "an intermediate with the bond broken and a new group on the centre", "molecules": "SiHOF₃ + SiH₃⁻ + 3 H₂O", "free_energy_at_25_C_kJ_per_mol": {"ωB97M-V": 45.0, "PBE0-D3(BJ)": 44.5, "r²SCAN-D4": 33.8, "LC-ωPBE-D3(BJ)": 69.0, "CCSD(T)": 48.7, "ωB97M-V in C-PCM": 35.5}, "energy_without_thermal_terms_by_ωB97M-V_kJ_per_mol": -15.8, "centre": "Si2", "centre's_charge": 2.12, "centre's_neighbours": [{"atoms": "Si2–Si5", "group": "SiH₃, which leaves", "length_ang": 4.183, "bond_order": 0, "charge": -0.3}, {"atoms": "Si2–O1", "group": "OH", "length_ang": 1.579, "bond_order": 0.89, "charge": -0.95, "hydrogen_bonds_accepted": 0, "angle_from_the_leaving_atom": 81}, {"atoms": "Si2–F3", "group": "F", "length_ang": 1.592, "bond_order": 0.65, "charge": -0.57, "hydrogen_bonds_accepted": 0, "angle_from_the_leaving_atom": 77}, {"atoms": "Si2–F4", "group": "F", "length_ang": 1.592, "bond_order": 0.65, "charge": -0.58, "hydrogen_bonds_accepted": 0, "angle_from_the_leaving_atom": 165}, {"atoms": "Si2–F6", "group": "F", "length_ang": 1.592, "bond_order": 0.65, "charge": -0.57, "hydrogen_bonds_accepted": 0, "angle_from_the_leaving_atom": 60}]}, {"point": "saddle 3", "what": "Between the two ends of its descents, H10 moves from O1 to O9 and H18 moves from O9 to Si5.", "unstable_mode_per_cm": "237i", "that_mode_mostly_changes": ["O9–H10", "O1–H10"], "free_energy_at_25_C_kJ_per_mol": {"ωB97M-V": 46.2, "PBE0-D3(BJ)": 45.4, "r²SCAN-D4": 33.7, "LC-ωPBE-D3(BJ)": 70.8, "CCSD(T)": 50.4, "ωB97M-V in C-PCM": 35.8}, "energy_without_thermal_terms_by_ωB97M-V_kJ_per_mol": -7.6, "centre": "Si2", "centre's_charge": 2.1, "centre's_neighbours": [{"atoms": "Si2–Si5", "group": "SiH₃, which leaves", "length_ang": 4.283, "bond_order": 0, "charge": -0.28}, {"atoms": "Si2–O1", "group": "OH", "length_ang": 1.573, "bond_order": 0.91, "charge": -0.97, "hydrogen_bonds_accepted": 1, "angle_from_the_leaving_atom": 81}, {"atoms": "Si2–F3", "group": "F", "length_ang": 1.595, "bond_order": 0.64, "charge": -0.57, "hydrogen_bonds_accepted": 0, "angle_from_the_leaving_atom": 66}, {"atoms": "Si2–F4", "group": "F", "length_ang": 1.595, "bond_order": 0.64, "charge": -0.58, "hydrogen_bonds_accepted": 0, "angle_from_the_leaving_atom": 71}, {"atoms": "Si2–F6", "group": "F", "length_ang": 1.595, "bond_order": 0.65, "charge": -0.58, "hydrogen_bonds_accepted": 0, "angle_from_the_leaving_atom": 168}], "other_changing_bonds": [{"atoms": "O1–H10", "length_ang": 1.131, "bond_order": 0.49}, {"atoms": "Si5–H18", "length_ang": 2.261, "bond_order": 0.21}, {"atoms": "O9–H10", "length_ang": 1.298, "bond_order": 0.34}, {"atoms": "O9–H18", "length_ang": 1.026, "bond_order": 0.67}], "other_imaginary_modes_counted_as_real_per_cm": ["87i"]}, {"point": "the products' complex", "molecules": "SiH₂O₂F₃⁻ + SiH₄ + 2 H₂O", "free_energy_at_25_C_kJ_per_mol": {"ωB97M-V": -124.8, "PBE0-D3(BJ)": -100.6, "r²SCAN-D4": -120.6, "LC-ωPBE-D3(BJ)": -107.1, "CCSD(T)": -121.8, "ωB97M-V in C-PCM": -128.8}, "energy_without_thermal_terms_by_ωB97M-V_kJ_per_mol": -195.3, "centre": "Si2", "centre's_charge": 2.0, "centre's_neighbours": [{"atoms": "Si2–Si5", "group": "SiH₄, which leaves", "length_ang": 4.453, "bond_order": 0, "charge": 0.57}, {"atoms": "Si2–O1", "group": "OH", "length_ang": 1.678, "bond_order": 0.68, "charge": -0.89, "hydrogen_bonds_accepted": 1}, {"atoms": "Si2–F3", "group": "F", "length_ang": 1.716, "bond_order": 0.5, "charge": -0.66, "hydrogen_bonds_accepted": 0}, {"atoms": "Si2–F4", "group": "F", "length_ang": 1.644, "bond_order": 0.59, "charge": -0.61, "hydrogen_bonds_accepted": 0}, {"atoms": "Si2–F6", "group": "F", "length_ang": 1.69, "bond_order": 0.51, "charge": -0.66, "hydrogen_bonds_accepted": 0}, {"atoms": "Si2–O8", "group": "OH", "length_ang": 1.675, "bond_order": 0.69, "charge": -0.89, "hydrogen_bonds_accepted": 1}]}], "barrier": {"at_25_C_kJ_per_mol": {"ωB97M-V": 71.7, "PBE0-D3(BJ)": 71.0, "r²SCAN-D4": 67.6, "LC-ωPBE-D3(BJ)": 91.0, "CCSD(T)": 75.2, "ωB97M-V in C-PCM": 66.5}, "range_over_the_methods_kJ_per_mol": 24.5, "that_range_as_percent_of_ωB97M-V's_barrier": 34, "by_ωB97M-V_it_runs": "from intermediate 1 to saddle 2", "its_parts_by_ωB97M-V_kJ_per_mol": {"energy_in_a_vacuum": 66.1, "the_continuum": 14.3, "zero_point_energy": -8.6, "thermal_enthalpy": -0.7, "minus_T_times_entropy": 0.5}, "the_same_rise_by_the_structures'_B3LYP-D4_kJ_per_mol": 87.5}, "rates": [{"celsius": 25, "barrier_by_ωB97M-V_kJ_per_mol": 71.7, "log10_of_the_rate_per_second_with_1_mol_per_L_of_etchant": {"ωB97M-V": 0.2, "PBE0-D3(BJ)": 0.3, "r²SCAN-D4": 0.9, "LC-ωPBE-D3(BJ)": -3.1, "CCSD(T)": -0.4, "ωB97M-V in C-PCM": 1.1}, "log10_of_the_dilute_rate_constant_from_the_separate_reactants_by_ωB97M-V_L_per_mol_s": 2.1}, {"celsius": 80, "barrier_by_ωB97M-V_kJ_per_mol": 72.4, "log10_of_the_rate_per_second_with_1_mol_per_L_of_etchant": {"ωB97M-V": 2.2, "PBE0-D3(BJ)": 1.5, "r²SCAN-D4": 2.9, "LC-ωPBE-D3(BJ)": -1.7, "CCSD(T)": 0.9, "ωB97M-V in C-PCM": 3.0}}], "another_path": {"mechanism": "associative: the centre takes a new group, and the bond breaks afterwards", "points": ["the reactants' complex", "saddle 1", "intermediate 1", {"point": "saddle 4", "what": "Between the two ends of its descents, Si2–Si5 breaks and H10 moves from O1 to Si5.", "unstable_mode_per_cm": "161i", "that_mode_mostly_changes": ["Si2–Si5", "Si5–H10"], "free_energy_at_25_C_kJ_per_mol": {"ωB97M-V": 61.8, "PBE0-D3(BJ)": 67.6, "r²SCAN-D4": 59.1, "LC-ωPBE-D3(BJ)": 87.6, "CCSD(T)": 67.3, "ωB97M-V in C-PCM": 56.5}, "energy_without_thermal_terms_by_ωB97M-V_kJ_per_mol": 1.5, "centre": "Si2", "centre's_charge": 2.05, "centre's_neighbours": [{"atoms": "Si2–Si5", "group": "SiH₃, which leaves", "length_ang": 3.259, "bond_order": 0.18, "charge": -0.27}, {"atoms": "Si2–O1", "group": "OH", "length_ang": 1.616, "bond_order": 0.79, "charge": -0.89, "hydrogen_bonds_accepted": 1, "angle_from_the_leaving_atom": 79}, {"atoms": "Si2–F3", "group": "F", "length_ang": 1.605, "bond_order": 0.63, "charge": -0.59, "hydrogen_bonds_accepted": 0, "angle_from_the_leaving_atom": 175}, {"atoms": "Si2–F4", "group": "F", "length_ang": 1.594, "bond_order": 0.64, "charge": -0.57, "hydrogen_bonds_accepted": 0, "angle_from_the_leaving_atom": 82}, {"atoms": "Si2–F6", "group": "F", "length_ang": 1.595, "bond_order": 0.64, "charge": -0.56, "hydrogen_bonds_accepted": 0, "angle_from_the_leaving_atom": 73}], "other_changing_bonds": [{"atoms": "Si5–H10", "length_ang": 2.65, "bond_order": 0.06}], "other_imaginary_modes_counted_as_real_per_cm": ["47i"]}, "the products' complex"], "barrier_at_25_C_kJ_per_mol": {"ωB97M-V": 72.4, "PBE0-D3(BJ)": 72.9, "r²SCAN-D4": 71.1, "LC-ωPBE-D3(BJ)": 91.3, "CCSD(T)": 72.6, "ωB97M-V in C-PCM": 70.6}}, "net_reaction": {"about": "That bond's reaction with the neutral reagent, between separate molecules in the continuum with no explicit water, each at 1 mol/L but for water, which is pure. Against eight measured equilibria, ωB97M-V's net reactions are 28 kJ/mol (109%) too favourable for the four in which HF replaces a borate's OH, and 6 (47%) off on average for the rest. Against the NBS tables (Wagman et al., J. Phys. Chem. Ref. Data 11, Suppl. 2, 1982), ωB97M-V in SMD hydrates a lone HF 14 kJ/mol (43%) too weakly, and a water 4 kJ/mol (16%) too strongly, which by itself makes the side with HF too high.", "smiles": "F + O[Si](F)(F)[SiH3] >> O[Si](F)(F)F + [SiH4]", "free_energy_at_25_C_kJ_per_mol": {"ωB97M-V": -144.2, "PBE0-D3(BJ)": -125.5, "r²SCAN-D4": -144.9, "LC-ωPBE-D3(BJ)": -128.7, "CCSD(T)": -144.6, "ωB97M-V in C-PCM": -145.9}, "energy_without_thermal_terms_by_ωB97M-V_kJ_per_mol": -139.3}, "other_saddles_or_held_points": {"about": "These are the structures' own B3LYP-D4 energies, with no thermal terms, above the reactants' complex. None is on the paths above.", "list": [{"between": ["the products' complex", "an intermediate with the bond broken and a new group on the centre"], "is_a_saddle": true, "energy_kJ_per_mol": 51.5, "changing_bonds_ang": ["Si–H 2.17", "O–H 1.05", "O–H 1.25", "O–H 1.16"]}, {"between": ["the reactants' complex", "an adduct"], "is_a_saddle": true, "energy_kJ_per_mol": 70.9, "changing_bonds_ang": ["Si–F 2.51", "Si–O 2.04"]}, {"between": ["an intermediate with the bond broken and a new group on the centre", "an adduct"], "is_a_saddle": true, "energy_kJ_per_mol": 90.1, "changing_bonds_ang": ["Si–Si 3.36"]}]}, "starts_in_the_search": 7429, "series": ["Si–SiH₃, with OH or F on the centre, in which what changes is the number of F groups on the centre", "Si(OH)F₂–SiH₃ with each etchant"], "structures_ang": {"the separate cluster": ["O -1.196 1.135 -1.026", "Si -0.057 -0.004 -0.840", "F -0.534 -1.369 -1.561", "F 1.257 0.402 -1.687", "Si 0.439 -0.342 1.413", "H -1.529 1.411 -1.896", "H 0.982 0.920 1.968", "H -0.807 -0.726 2.118", "H 1.445 -1.427 1.511"], "the reactants' complex": ["O -0.265 0.715 0.199", "Si -0.799 -0.247 1.363", "F 0.013 0.025 2.740", "F -0.415 -1.791 1.046", "Si -3.095 -0.044 1.718", "F 2.053 0.853 -0.507", "O 1.775 0.330 -3.061", "O -1.004 0.441 -2.578", "O 3.132 -0.941 1.109", "H 0.743 0.788 -0.093", "H -3.511 -0.972 2.798", "H -3.397 1.355 2.110", "H -3.807 -0.380 0.461", "H 2.774 -0.726 1.983", "H 2.099 -0.568 -3.225", "H 1.953 0.499 -2.098", "H 2.743 -0.257 0.507", "H -0.066 0.364 -2.862", "H -0.927 0.555 -1.611"], "saddle 1": ["O -2.307 -0.660 -0.924", "Si -0.910 -0.334 -1.700", "F -0.753 1.241 -2.069", "F -1.341 -0.863 -3.201", "Si 1.065 -1.482 -1.260", "F -0.154 0.466 0.355", "O 1.556 -0.073 2.346", "O 1.101 2.787 0.013", "O -2.345 0.129 1.701", "H -2.403 -0.441 0.034", "H 1.400 -2.418 -2.369", "H 2.197 -0.536 -1.105", "H 0.915 -2.285 -0.021", "H 2.430 -0.168 1.941", "H 0.950 0.102 1.589", "H 0.625 1.929 0.130", "H 1.647 2.871 0.808", "H -1.424 0.334 1.397", "H -2.250 -0.597 2.335"], "intermediate 1": ["O 1.267 -1.114 -0.942", "Si -0.207 -0.713 -1.651", "F -0.584 -1.557 -3.017", "F -1.018 -1.952 -0.710", "Si -1.660 0.951 -0.857", "F 0.593 0.474 -2.599", "O 0.443 0.791 2.418", "O 2.415 0.931 0.504", "O -0.707 -1.739 2.085", "H 1.211 -1.838 -0.300", "H -2.506 1.460 -1.976", "H -2.583 0.511 0.224", "H -0.892 2.119 -0.341", "H -0.200 1.496 2.251", "H 1.144 0.916 1.731", "H 2.385 1.736 -0.035", "H 2.074 0.218 -0.087", "H -0.860 -1.848 1.128", "H -0.314 -0.841 2.174"], "saddle 2": ["O 0.175 1.771 -0.862", "Si 0.433 0.962 -2.205", "F 1.041 2.090 -3.189", "F 1.619 -0.108 -2.261", "Si -1.105 -1.569 -0.725", "F -0.820 0.474 -3.069", "O 0.513 0.080 2.945", "O 1.837 -1.045 0.828", "O -1.224 1.327 1.270", "H -0.374 1.496 -0.056", "H -1.236 -2.589 0.404", "H -2.436 -0.860 -0.484", "H -1.556 -2.474 -1.864", "H 1.084 0.713 3.406", "H 1.082 -0.317 2.238", "H 2.463 -0.431 0.414", "H 1.069 -1.085 0.198", "H -1.928 0.688 1.075", "H -0.638 0.877 1.935"], "intermediate 2": ["O 0.821 1.132 -2.025", "Si -0.706 1.526 -1.948", "F -1.666 0.343 -1.487", "F -1.222 1.986 -3.382", "Si 0.073 1.187 2.147", "F -1.027 2.748 -0.980", "O 1.868 -0.371 -0.286", "O -1.141 -1.801 1.032", "O 0.635 -2.769 -0.798", "H 0.219 -2.752 -1.673", "H 0.858 2.456 1.836", "H 0.389 1.116 3.637", "H -1.303 1.832 2.263", "H 1.341 -0.093 0.513", "H 1.515 -1.271 -0.506", "H -1.173 -2.322 1.849", "H -0.682 -0.956 1.293", "H 1.284 0.518 -1.322", "H -0.083 -2.511 -0.165"], "saddle 3": ["O 0.695 1.444 -0.242", "Si 1.326 1.111 -1.643", "F 0.340 1.297 -2.883", "F 1.896 -0.373 -1.779", "Si -1.941 -1.657 -1.718", "F 2.573 2.059 -1.947", "O 1.942 0.773 2.209", "O -0.363 -0.587 2.869", "O -1.398 0.571 0.627", "H -0.290 1.053 0.153", "H -2.840 -1.321 -2.907", "H -0.741 -2.141 -2.529", "H -2.533 -3.034 -1.426", "H 1.619 1.057 1.326", "H 2.693 0.188 2.023", "H -0.710 -0.248 3.708", "H 0.509 -0.135 2.746", "H -1.639 -0.159 -0.052", "H -1.135 0.100 1.463"], "the products' complex": ["O 0.928 -0.769 1.438", "Si 1.533 -1.435 0.022", "F 0.279 -2.605 -0.004", "F 2.630 -2.655 0.126", "Si -2.604 0.197 -0.200", "F 2.792 -0.308 0.058", "O 0.734 1.942 -1.470", "O 1.094 -0.870 -1.493", "O 0.630 1.983 1.358", "H 0.718 1.006 1.458", "H -2.399 1.665 -0.169", "H -4.058 -0.093 -0.270", "H -1.931 -0.378 -1.389", "H 0.670 2.055 -0.497", "H 0.868 0.976 -1.574", "H -2.043 -0.409 1.032", "H 0.309 -1.305 -1.858", "H 0.110 -1.186 1.747", "H -0.260 2.188 1.684"], "saddle 4": ["O -0.809 1.495 -0.242", "Si -0.051 0.872 -1.526", "F 0.896 2.087 -1.980", "F 1.008 -0.300 -1.311", "Si -2.151 -1.527 -0.849", "F -0.895 0.607 -2.853", "O 3.474 1.232 0.485", "O 0.189 -1.344 1.733", "O 1.155 1.231 2.001", "H -1.433 0.831 0.125", "H -1.736 -2.428 -1.999", "H -2.610 -2.604 0.123", "H -3.512 -1.098 -1.367", "H 3.294 0.637 -0.258", "H 2.642 1.221 1.017", "H -0.455 -1.253 0.993", "H -0.344 -1.655 2.481", "H 0.834 0.297 1.979", "H 0.505 1.699 1.448"]}, "run_times": ["search by a learned potential (OrbMol-v2) plus a model of solvation, 2 runs (10 to 19 atoms): 170 to 902 s each on 16 vCPUs (AMD EPYC, Intel Xeon).", "convergence of saddles, with the descents to their ends, by B3LYP-D4 in C-PCM water, in PySCF, 9 runs (19 atoms): 214 to 1,175 s each on 8 vCPUs (AMD EPYC).", "relaxation of the lowest candidates by B3LYP-D4 in C-PCM water, in PySCF, 5 runs (19 atoms): 159 to 466 s each on 8 vCPUs (AMD EPYC, Intel Xeon).", "vibrations by B3LYP-D4 in C-PCM water, in PySCF, 8 runs (19 atoms): 253 to 402 s each on 16 vCPUs (AMD EPYC, Intel Xeon).", "def2-TZVPD single points in PySCF, in four functionals in SMD water, and in ωB97M-V also in C-PCM and a vacuum, 18 runs (2 to 19 atoms): 11 to 739 s each on 4 vCPUs (AMD EPYC, Intel Xeon).", "search by a learned potential (OrbMol-v2) plus a model of solvation, 4 runs (2 to 9 atoms): 11 to 184 s each on 4 vCPUs (AMD EPYC).", "relaxation of the lowest candidates by B3LYP-D4 in C-PCM water, in PySCF, 5 runs (2 to 10 atoms): 12 to 149 s each on 4 vCPUs (AMD EPYC, Intel Xeon).", "vibrations by B3LYP-D4 in C-PCM water, in PySCF, 5 runs (2 to 10 atoms): 7 to 85 s each on 4 vCPUs (AMD EPYC, Intel Xeon)."]}